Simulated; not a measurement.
{"fragment": "CH2CCHC", "formula": "C4H3", "face": "Rh(111)", "about": "Part of a network of reactions for the thermal atomic layer deposition of Rh on itself. The slab was cut from the crystal at rev-vdW-DF2's lattice (a = 3.811 Å), and is 6.6 Å thick, with its lowest 50% of atoms held. In rev-vdW-DF2's tests of this slab with Cl, CO and an adatom, a finer k-mesh than the energies' moved an energy of adsorption by up to 0.01 eV (0.6%), a wider cell (where the site was the same) by 0.04 eV (2.1%), and more held layers by 0.06 eV (3.0%), where the percentages are of those energies' mean size. The clean slab has no moment in rev-vdW-DF2, but r²SCAN+rVV10 has a magnetic state that is 3 meV an atom lower, which isn't used.", "method": "Plane-wave PAW DFT. rev-vdW-DF2 made the structures and vibrations, from starts that learned potentials proposed, and r²SCAN+rVV10, optB88-vdW and RPBE are single points on those structures. optB88-vdW is close kin to rev-vdW-DF2, so their agreement shows little, and RPBE has no dispersion, so it binds large fragments too weakly. A star marks what is adsorbed. Each fragment is alone in its cell on a clean face, where a film that grows is crowded and rough. Energies are electronic, with no zero-point energy unless they say so. The slab is Rh64, with its lowest 32 atoms held, in a cell of 1.01 nm² by 22.5 Å, with a dipole correction. Its k-mesh is 2×2 shifted for structures and 3×3 shifted for energies, which are extrapolated from a Gaussian smearing of 0.2 eV. Each energy had a search for lower electronic states. rev-vdW-DF2's also tested for a magnet, and the other methods have spin only where it found one. Free molecules and solids were relaxed in rev-vdW-DF2 too, in cells and meshes of their own, and each method has one cutoff for them and the slab. Atoms count as bonded within 1.22 times the sum of their covalent radii plus 0.1 Å, and hollows of different stacking aren't told apart. Wavenumbers are with the slab held still, so by the reduced mass the stretch of a bond to one of its atoms is too low, by up to about half where that atom is much the lighter.", "search": "The learned potential PET-MAD relaxed 112 starts, which were made by docking it at random sites. It then tried 64 changes to the lowest. Another learned potential relaxed 144 more starts. DFT relaxed 3 of the proposed structures.", "known_errors": ["Against 9 binding energies of H, O and small molecules on Ru, Rh and Ir, derived from measurements, the mean absolute error was 0.33 eV (29% of the mean size) in rev-vdW-DF2, 0.49 (43%) in r²SCAN+rVV10, 0.33 (29%) in optB88-vdW and 0.29 (25%) in RPBE. In rev-vdW-DF2, all of them were too strong. RPBE's error is mostly that of NH₃ and two alkanes, which it binds too weakly or not at all. In rev-vdW-DF2, 7 differences between them of over 0.2 eV (0.61 on average) were 25% off, and 100% had the right sign. So rev-vdW-DF2 missed our pass mark (0.2 eV and 25%, with differences under 50% off and 85% right in sign). Trends between faces are barely tested. No measured case had a halogen, a precursor or a large ligand, or was on Mo or a compound.", "A random 75 early fragments were searched again, about three times as hard and from another seed. In rev-vdW-DF2 that found a state over 0.1 eV lower (3% of a mean formation energy) in 6 of them, by at most 0.8 eV. The larger ones among them had had about 50 to 65 starts on PET-MAD, where later ones have 112."], "first_starts_that_became_something_else_on_PET-MAD": {"[CH]1[C]2[CH2][C]12*": 1}, "formation_energy_eV": {"reaction": "4 CH4(g) → CH2CCHC* + 6.5 H2(g)", "rev-vdW-DF2": 3.84, "r²SCAN+rVV10": 4.16, "optB88-vdW": 3.97, "RPBE": 5.35, "range": "1.51 eV, 35% of their mean size (0.32 eV without RPBE)", "signs": "agree"}, "in_rev-vdW-DF2": {"bonded": "C to 3 Rh; C to 1 Rh (×2); C to 2 Rh", "bonds_to_the_slab_Å": {"C1–Rh(s)": [1.94, 1.98, 2.07], "C2–Rh(s)": [2.19], "C4–Rh(s)": [2.03, 2.26], "C5–Rh(s)": [2.13]}, "own_bonds_Å": {"C1–C2": 1.44, "C2–H3": 1.1, "C2–C4": 1.44, "C4–C5": 1.45, "C5–H6": 1.1, "C5–H7": 1.1}, "bader_charge_e": -0.5, "bader_charges_e": {"C1": -0.33, "C2": -0.05, "H3": 0.07, "C4": -0.17, "C5": -0.1, "H6": 0.05, "H7": 0.03}, "work_function_eV": {"clean": 5.43, "with_it": 4.96}, "d_band_centre_of_the_bonded_atoms_when_clean_eV": -1.77, "largest_move_of_a_slab_atom_Å": 0.14, "wavenumbers_cm-1": "176 221 295 376 425 443 473 531 603 635 822 920 931 1064 1122 1205 1280 1392 2943 3012 3028", "poses_and_their_eV_above_it_on_the_structures_mesh": [["C to 3 Rh; C to 1 Rh (×2); C to 2 Rh", 0.0], ["C to 3 Rh (×2); C to 1 Rh (×2)", 0.05], ["C to 3 Rh; C to 1 Rh (×2); C to 2 Rh", 0.46]], "structure_Å": "C1 0.00 0.00 1.22; C2 1.10 -0.30 2.10; H3 1.00 -0.99 2.94; C4 2.39 0.19 1.69; C5 3.64 -0.40 2.14; H6 4.42 0.29 2.48; H7 3.56 -1.30 2.77; Rh(s) 1.38 -0.97 0.04; Rh(s) -0.04 1.54 0.04; Rh(s) -1.38 -0.90 0.14; Rh(s) 2.67 1.46 0.12; Rh(s) 4.09 -0.90 0.13"}, "run_times": ["a search for a fragment's poses with the learned potential PET-MAD (71 atoms): 334 s on 16 vCPUs (Intel Xeon).", "relaxations with a learned potential, and not DFT (71 atoms): 13 s on one shared H100.", "rev-vdW-DF2 relaxation of a slab, 4 runs (64 to 71 atoms): 27 to 309 s each on 16 vCPUs (AMD EPYC, Intel Xeon).", "rev-vdW-DF2 single point on a slab, with a search for lower electronic states, 4 runs (64 to 71 atoms): 21 to 1,138 s each on 16 vCPUs (AMD EPYC, Intel Xeon).", "r²SCAN+rVV10 single point on a slab, with a search for lower electronic states, 2 runs (64 to 71 atoms): 103 to 140 s each on 16 vCPUs (AMD EPYC).", "optB88-vdW single point on a slab, with a search for lower electronic states, 2 runs (64 to 71 atoms): 43 to 53 s each on 16 vCPUs (AMD EPYC).", "RPBE single point on a slab, with a search for lower electronic states, 2 runs (64 to 71 atoms): 26 to 64 s each on 16 vCPUs (AMD EPYC).", "rev-vdW-DF2 force constants of an adsorbate by finite differences in the DFT code, 2 runs (71 atoms): 222 to 315 s each on 16 vCPUs (AMD EPYC)."]}